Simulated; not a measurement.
{"material": "β-Al₀.₅In₀.₂₅Ga₁.₂₅O₃/β-Al₀.₅Ga₁.₅O₃ on β-Al₀.₅In₀.₂₅Ga₁.₂₅O₃(001)", "family": "junctions of β-Ga₂O₃'s alloys", "design": {"substrate": "beta-Al0.5In0.25Ga1.25O3", "face": "001", "first": "beta-Al0.5In0.25Ga1.25O3", "second": "beta-Al0.5Ga1.5O3"}, "junction": "β-Al₀.₅In₀.₂₅Ga₁.₂₅O₃/β-Al₀.₅Ga₁.₅O₃ on β-Al₀.₅In₀.₂₅Ga₁.₂₅O₃(001)", "structure": "β-gallia", "substrate": "β-Al₀.₅In₀.₂₅Ga₁.₂₅O₃", "face": "(001)", "method": {"program": "dft", "version": "0.2.0 for most permittivities and relaxations of superlattices", "settings": "PAW at 520 eV. Each layer is relaxed in r²SCAN as a strained bulk crystal. Its band edges are those of a dielectric-dependent hybrid, which is PBE0 with its share of exact exchange set once to the inverse of the layer's electronic permittivity in r²SCAN. r²SCAN adds the shifts from a finer k-mesh and from spin–orbit coupling. The potentials at the atoms of an r²SCAN superlattice line up the two layers, whose middles are held while the interfaces relax, and the barriers are the mean of its two interfaces'."}, "check_against_measurements": {"summary": "The barrier for electrons was compared with 10 measured junctions of β-(Al,Ga)₂O₃ on β-Ga₂O₃ (Bhuiyan et al., 2020, 2021 and 2023; Wakabayashi et al., 2018), each a valence offset from photoemission plus measured gaps, with up to 52% Al, which was rounded to eighths. Its mean error was 0.07 eV in a value and 0.12 eV in a change between two junctions, but nine of the ten come from one laboratory and are uncertain by 0.15 to 0.2 eV, and four are on (100), which isn't offered here since its calculated value depends by up to 0.2 eV on where the alloy's cell is cut. The barrier for holes, on which the type of alignment rests, failed its check, and the face's effect, alloys with In or more Al, other substrates and the gaps are unchecked.", "properties": {"barrier for electrons": {"bar": "met", "least_change_taken_as_resolved": "0.2 eV"}}, "failed": {"barrier for holes": "an error in a change of 0.133 eV, against a bar of 0.06 and 0.125 for predicting no change"}}, "warnings": "An alloy is one small ordered cell, the interfaces are undoped, and the atoms don't vibrate. Whether a layer could be grown, or would relax its strain, separate or take another structure, is untested.", "definitions": "The barrier for electrons is the second layer's conduction edge less the first's, and that for holes is the first's valence edge less the second's. Of the four methods, the last is the result, and the only one that the check against measurements speaks of. The substrate only sets the lattice in the plane. Strain is positive under tension, against a lattice that in an alloy is interpolated linearly between calculated ones.", "barriers_from_the_first_layer_into_the_second_eV": {"r²SCAN": {"electrons": 0.152, "holes": -0.004}, "HSE06": {"electrons": 0.17, "holes": 0.003}, "dielectric-dependent hybrid": {"electrons": 0.177, "holes": 0.012}, "that hybrid with spin–orbit coupling": {"electrons": 0.177, "holes": 0.011}}, "calculated_alignment": "between straddling and staggered, as one barrier is under 0.1 eV", "layers": [{"material": "β-Al₀.₅In₀.₂₅Ga₁.₂₅O₃", "is_an_ordered_model_of_an_alloy": true, "strains_along_the_cell_vectors_in_the_plane_percent": [0.0, 0.0], "principal_strains_in_the_plane_percent": [-0.0, -0.0], "strain_along_the_growth_percent": 0.21, "mean_bonds_A": {"In–O": 2.136, "Al–O": 1.959, "Ga–O": 2.0, "Ga–O in tetrahedra": 1.848}, "electronic_permittivity_r2scan": 3.6, "share_of_exact_exchange": 0.278, "orbitals_of_the_edges_r2scan": {"valence": {"O 2p": 0.983, "Ga 3d": 0.009}, "conduction": {"O 2s": 0.293, "O 2p": 0.064, "In 5s": 0.135, "Al 3s": 0.077, "Ga 4s": 0.417, "Ga 4p": 0.008}}, "gap_eV": {"r²SCAN": 3.0, "HSE06": 4.1, "dielectric-dependent hybrid": 5.104, "that hybrid with spin–orbit coupling": 5.105}, "structure_before_relaxing_A": {"symbols": ["O", "O", "O", "O", "O", "O", "O", "O", "O", "O", "O", "O", "In", "Al", "Ga", "Al", "Ga", "Ga", "Ga", "Ga"], "cell": [[12.324, 0.0, 0.0], [0.0, 3.054, 0.0], [-1.345803, 0.0, 5.656095]], "positions": [[1.885422, 0.0, 0.62217], [8.047422, 1.527, 0.62217], [5.766833, 0.0, 1.453616], [11.928833, 1.527, 1.453616], [9.603832, 0.0, 2.471714], [3.441832, 1.527, 2.471714], [1.374365, 0.0, 3.184381], [7.536365, 1.527, 3.184381], [5.211364, 0.0, 4.202479], [-0.950636, 1.527, 4.202479], [9.092775, 0.0, 5.033925], [2.930775, 1.527, 5.033925], [7.711258, 0.0, 1.776014], [1.549258, 1.527, 1.776014], [3.266939, 0.0, 3.880081], [9.428939, 1.527, 3.880081], [10.93895, 0.0, 1.159499], [4.77695, 1.527, 1.159499], [0.039247, 0.0, 4.496596], [6.201247, 1.527, 4.496596]]}, "structure_after_relaxing_A": {"symbols": ["O", "O", "O", "O", "O", "O", "O", "O", "O", "O", "O", "O", "In", "Al", "Ga", "Al", "Ga", "Ga", "Ga", "Ga"], "cell": [[12.324, 0.0, 0.0], [0.0, 3.054, 0.0], [-1.359849, 0.0, 5.667762]], "positions": [[1.830222, -0.0, 0.669733], [8.116457, 1.527, 0.48028], [5.604048, -0.0, 1.37637], [12.005804, 1.527, 1.488882], [9.742717, 0.0, 2.602324], [3.31416, 1.527, 2.415688], [1.324118, -0.0, 3.151851], [7.640486, 1.527, 3.358929], [5.148751, -0.0, 4.127637], [-0.947633, 1.527, 4.258797], [9.253909, 0.0, 5.078506], [2.866158, 1.527, 4.970337], [7.69747, -0.0, 1.81717], [1.495562, 1.527, 1.787469], [3.204988, -0.0, 3.816988], [9.537588, 1.527, 3.981693], [11.011238, 0.0, 1.214052], [4.618577, 1.527, 1.088569], [0.041475, 0.0, 4.537378], [6.135412, 1.527, 4.454961]]}}, {"material": "β-Al₀.₅Ga₁.₅O₃", "is_an_ordered_model_of_an_alloy": true, "strains_along_the_cell_vectors_in_the_plane_percent": [1.5, 1.56], "principal_strains_in_the_plane_percent": [1.5, 1.56], "strain_along_the_growth_percent": -0.89, "mean_bonds_A": {"Al–O": 1.957, "Ga–O": 2.004, "Ga–O in tetrahedra": 1.852}, "electronic_permittivity_r2scan": 3.58, "share_of_exact_exchange": 0.279, "orbitals_of_the_edges_r2scan": {"valence": {"O 2p": 0.985, "Ga 3d": 0.01}, "conduction": {"O 2s": 0.303, "O 2p": 0.045, "Al 3s": 0.078, "Ga 4s": 0.564, "Ga 4p": 0.008}}, "gap_eV": {"r²SCAN": 3.148, "HSE06": 4.273, "dielectric-dependent hybrid": 5.293, "that hybrid with spin–orbit coupling": 5.294}, "structure_before_relaxing_A": {"symbols": ["O", "O", "O", "O", "O", "O", "O", "O", "O", "O", "O", "O", "Al", "Ga", "Al", "Ga", "Ga", "Ga", "Ga", "Ga"], "cell": [[12.324, 0.0, 0.0], [0.0, 3.054, 0.0], [-1.368493, 0.0, 5.542266]], "positions": [[1.882926, 0.0, 0.609649], [8.044926, 1.527, 0.609649], [5.761001, 0.0, 1.424362], [11.923001, 1.527, 1.424362], [9.593917, 0.0, 2.42197], [3.431917, 1.527, 2.42197], [1.36159, 0.0, 3.120296], [7.52359, 1.527, 3.120296], [5.194506, 0.0, 4.117904], [-0.967494, 1.527, 4.117904], [9.072581, 0.0, 4.932617], [2.910581, 1.527, 4.932617], [7.704133, 0.0, 1.740272], [1.542133, 1.527, 1.740272], [3.251374, 0.0, 3.801995], [9.413374, 1.527, 3.801995], [10.934299, 0.0, 1.136165], [4.772299, 1.527, 1.136165], [0.021208, 0.0, 4.406102], [6.183208, 1.527, 4.406102]]}, "structure_after_relaxing_A": {"symbols": ["O", "O", "O", "O", "O", "O", "O", "O", "O", "O", "O", "O", "Al", "Ga", "Al", "Ga", "Ga", "Ga", "Ga", "Ga"], "cell": [[12.324, 0.0, 0.0], [0.0, 3.054, 0.0], [-1.413206, 0.0, 5.54335]], "positions": [[1.86471, -0.0, 0.608483], [7.949383, 1.527, 0.632135], [5.806557, 0.0, 1.44046], [11.928959, 1.527, 1.445186], [9.498065, -0.0, 2.369505], [3.435389, 1.527, 2.448099], [1.412729, 0.0, 3.173845], [7.475405, 1.527, 3.095251], [5.104237, -0.0, 4.10289], [-1.018165, 1.527, 4.098164], [9.046084, 0.0, 4.934867], [2.961411, 1.527, 4.911215], [7.653596, -0.0, 1.730762], [1.545193, 1.527, 1.758113], [3.257198, 0.0, 3.812588], [9.365601, 1.527, 3.785237], [10.928285, 0.0, 1.160769], [4.802533, 1.527, 1.154292], [-0.017491, -0.0, 4.382581], [6.108261, 1.527, 4.389058]]}}], "superlattice": {"thicknesses_A": {"β-Al₀.₅Ga₁.₅O₃": 13.9, "β-Al₀.₅In₀.₂₅Ga₁.₂₅O₃": 14.2}, "atoms_held": [1, 4, 7, 10, 13, 16, 19, 21, 23, 25, 26, 28, 31, 34, 37, 39, 41, 44, 46, 48, 51, 53, 54, 56, 58, 60, 63, 66, 69, 72, 75, 78, 80, 82, 85, 88, 91, 93, 95, 98], "structure_before_relaxing_A": {"symbols": ["O", "O", "O", "O", "O", "O", "O", "O", "O", "O", "O", "O", "O", "O", "O", "O", "O", "O", "O", "O", "O", "O", "O", "O", "O", "O", "O", "O", "O", "O", "Al", "Al", "Al", "Ga", "Ga", "Ga", "Al", "Al", "Ga", "Ga", "Ga", "Ga", "Ga", "Ga", "Ga", "Ga", "Ga", "Ga", "Ga", "Ga", "O", "O", "O", "O", "O", "O", "O", "O", "O", "O", "O", "O", "O", "O", "O", "O", "O", "O", "O", "O", "O", "O", "O", "O", "O", "O", "O", "O", "O", "O", "In", "In", "Al", "Al", "Ga", "Ga", "Ga", "Al", "Al", "Al", "Ga", "Ga", "Ga", "Ga", "Ga", "Ga", "Ga", "Ga", "Ga", "Ga"], "cell": [[12.324, 0.0, 0.0], [0.0, 3.054, 0.0], [5.391362, 0.0, 28.02778]], "positions": [[1.86471, 0.0, 0.608483], [12.775504, 0.0, 6.151833], [11.362298, 0.0, 11.695183], [7.949383, 1.527, 0.632135], [6.536177, 1.527, 6.175485], [5.122971, 1.527, 11.718835], [5.806557, 0.0, 1.44046], [4.393351, 0.0, 6.98381], [2.980145, 0.0, 12.52716], [11.928959, 1.527, 1.445186], [10.515753, 1.527, 6.988536], [9.102547, 1.527, 12.531886], [9.498065, 0.0, 2.369505], [8.084859, 0.0, 7.912855], [6.671653, 0.0, 13.456205], [3.435389, 1.527, 2.448099], [2.022183, 1.527, 7.991449], [12.932977, 1.527, 13.534799], [1.412729, 0.0, 3.173845], [12.323523, 0.0, 8.717195], [7.475405, 1.527, 3.095251], [6.062199, 1.527, 8.638601], [5.104237, 0.0, 4.10289], [3.691031, 0.0, 9.64624], [11.305835, 1.527, 4.098164], [9.892629, 1.527, 9.641514], [9.046084, 0.0, 4.934867], [7.632878, 0.0, 10.478217], [2.961411, 1.527, 4.911215], [13.872205, 1.527, 10.454565], [7.653596, 0.0, 1.730762], [6.24039, 0.0, 7.274112], [4.827184, 0.0, 12.817462], [1.545193, 1.527, 1.758113], [12.455987, 1.527, 7.301463], [11.042781, 1.527, 12.844813], [3.257198, 0.0, 3.812588], [1.843992, 0.0, 9.355938], [9.365601, 1.527, 3.785237], [7.952395, 1.527, 9.328587], [10.928285, 0.0, 1.160769], [9.515079, 0.0, 6.704119], [8.101873, 0.0, 12.247469], [4.802533, 1.527, 1.154292], [3.389327, 1.527, 6.697642], [14.300121, 1.527, 12.240992], [12.306509, 0.0, 4.382581], [10.893303, 0.0, 9.925931], [6.108261, 1.527, 4.389058], [4.695055, 1.527, 9.932408], [9.941283, 0.0, 17.361989], [8.581434, 0.0, 23.029751], [3.903518, 1.527, 17.172536], [14.867669, 1.527, 22.840298], [13.715109, 0.0, 18.068626], [12.35526, 0.0, 23.736388], [7.792865, 1.527, 18.181138], [6.433016, 1.527, 23.8489], [5.529778, 0.0, 19.29458], [16.493929, 0.0, 24.962342], [11.425221, 1.527, 19.107944], [10.065372, 1.527, 24.775706], [10.795028, 0.0, 14.176345], [9.435179, 0.0, 19.844107], [8.07533, 0.0, 25.511869], [4.787396, 1.527, 14.383423], [15.751547, 1.527, 20.051185], [14.391698, 1.527, 25.718947], [14.619661, 0.0, 15.152131], [13.259812, 0.0, 20.819893], [11.899963, 0.0, 26.487655], [8.523277, 1.527, 15.283291], [7.163428, 1.527, 20.951053], [5.803579, 1.527, 26.618815], [6.400819, 0.0, 16.103], [5.04097, 0.0, 21.770762], [16.005121, 0.0, 27.438524], [12.337068, 1.527, 15.994831], [10.977219, 1.527, 21.662593], [9.61737, 1.527, 27.330355], [15.808531, 0.0, 18.509426], [14.448682, 0.0, 24.177188], [9.606623, 1.527, 18.479725], [8.246774, 1.527, 24.147487], [12.675898, 0.0, 14.841482], [11.316049, 0.0, 20.509244], [9.9562, 0.0, 26.177006], [6.684498, 1.527, 15.006187], [5.324649, 1.527, 20.673949], [16.2888, 1.527, 26.341711], [6.798299, 0.0, 17.906308], [5.43845, 0.0, 23.57407], [12.729638, 1.527, 17.780825], [11.369789, 1.527, 23.448587], [9.512385, 0.0, 15.561872], [8.152536, 0.0, 21.229634], [6.792687, 0.0, 26.897396], [3.282322, 1.527, 15.479455], [14.246473, 1.527, 21.147217], [12.886624, 1.527, 26.814979]]}, "structure_after_relaxing_A": {"symbols": ["O", "O", "O", "O", "O", "O", "O", "O", "O", "O", "O", "O", "O", "O", "O", "O", "O", "O", "O", "O", "O", "O", "O", "O", "O", "O", "O", "O", "O", "O", "Al", "Al", "Al", "Ga", "Ga", "Ga", "Al", "Al", "Ga", "Ga", "Ga", "Ga", "Ga", "Ga", "Ga", "Ga", "Ga", "Ga", "Ga", "Ga", "O", "O", "O", "O", "O", "O", "O", "O", "O", "O", "O", "O", "O", "O", "O", "O", "O", "O", "O", "O", "O", "O", "O", "O", "O", "O", "O", "O", "O", "O", "In", "In", "Al", "Al", "Ga", "Ga", "Ga", "Al", "Al", "Al", "Ga", "Ga", "Ga", "Ga", "Ga", "Ga", "Ga", "Ga", "Ga", "Ga"], "cell": [[12.324, 0.0, 0.0], [0.0, 3.054, 0.0], [5.391362, 0.0, 28.02778]], "positions": [[1.864256, 0.0, 0.583828], [12.775504, 0.0, 6.151833], [11.340793, -0.0, 11.699388], [7.944939, 1.527, 0.649073], [6.536177, 1.527, 6.175485], [5.167003, 1.527, 11.741315], [5.805071, 0.0, 1.40488], [4.393351, 0.0, 6.98381], [3.032591, -0.0, 12.567567], [11.927625, 1.527, 1.462888], [10.515753, 1.527, 6.988536], [9.07213, 1.527, 12.521003], [9.50108, 0.0, 2.362977], [8.084859, 0.0, 7.912855], [6.714582, -0.0, 13.554846], [3.431928, 1.527, 2.440249], [2.022183, 1.527, 7.991449], [12.932746, 1.527, 13.486223], [1.412758, 0.0, 3.167997], [12.323523, 0.0, 8.717195], [7.472912, 1.527, 3.095176], [6.062199, 1.527, 8.638601], [5.105324, 0.0, 4.087594], [3.691031, 0.0, 9.64624], [11.305196, 1.527, 4.106267], [9.892629, 1.527, 9.641514], [9.046084, 0.0, 4.934867], [7.622955, -0.0, 10.48329], [2.961411, 1.527, 4.911215], [13.892561, 1.527, 10.462816], [7.653131, -0.0, 1.749792], [6.24039, 0.0, 7.274112], [4.90341, -0.0, 12.864214], [1.540324, 1.527, 1.73741], [12.455987, 1.527, 7.301463], [10.992169, 1.527, 12.846704], [3.249446, -0.0, 3.81021], [1.843992, 0.0, 9.355938], [9.37598, 1.527, 3.785395], [7.952395, 1.527, 9.328587], [10.935321, 0.0, 1.141965], [9.515079, 0.0, 6.704119], [8.07771, -0.0, 12.267435], [4.7906, 1.527, 1.148118], [3.389327, 1.527, 6.697642], [14.345304, 1.527, 12.242484], [12.306509, 0.0, 4.382581], [10.889022, -0.0, 9.931698], [6.108261, 1.527, 4.389058], [4.704472, 1.527, 9.951379], [9.915168, -0.0, 17.351712], [8.581434, 0.0, 23.029751], [3.948561, 1.527, 17.170945], [14.867669, 1.527, 22.840298], [13.715109, 0.0, 18.068626], [12.348716, 0.0, 23.725801], [7.792865, 1.527, 18.181138], [6.439794, 1.527, 23.867719], [5.529778, 0.0, 19.29458], [16.477784, 0.0, 24.939987], [11.425221, 1.527, 19.107944], [10.078619, 1.527, 24.794584], [10.821641, -0.0, 14.240197], [9.435179, 0.0, 19.844107], [8.102849, 0.0, 25.524446], [4.766747, 1.527, 14.234705], [15.751547, 1.527, 20.051185], [14.376127, 1.527, 25.735435], [14.661176, -0.0, 15.229802], [13.259812, 0.0, 20.819893], [11.950706, 0.0, 26.499533], [8.46212, 1.527, 15.233272], [7.163428, 1.527, 20.951053], [5.769753, 1.527, 26.598818], [6.354717, 0.0, 16.074553], [5.04097, 0.0, 21.770762], [15.952029, 0.0, 27.382867], [12.348803, 1.527, 16.009031], [10.977219, 1.527, 21.662593], [9.714549, 1.527, 27.39007], [15.808531, 0.0, 18.509426], [14.41961, -0.0, 24.179028], [9.606623, 1.527, 18.479725], [8.267636, 1.527, 24.150901], [12.741203, -0.0, 14.877947], [11.316049, 0.0, 20.509244], [9.998275, -0.0, 26.218343], [6.593553, 1.527, 14.957592], [5.324649, 1.527, 20.673949], [16.258886, 1.527, 26.29324], [6.78617, 0.0, 17.886688], [5.43845, 0.0, 23.57407], [12.737786, 1.527, 17.785513], [11.369789, 1.527, 23.448587], [9.464376, -0.0, 15.559056], [8.152536, 0.0, 21.229634], [6.768264, 0.0, 26.834688], [3.35059, 1.527, 15.453794], [14.246473, 1.527, 21.147217], [12.910396, 1.527, 26.906223]]}}, "run_times": ["r²SCAN relaxation of a strained layer in the DFT code, 2 runs (20 atoms): 20 to 56 s each on 16 vCPUs (AMD EPYC, Intel Xeon).", "r²SCAN bands and permittivity of a strained layer in the DFT code, 2 runs (20 atoms): 125 to 144 s each on 16 vCPUs (Intel Xeon).", "r²SCAN, HSE06, dielectric-dependent hybrid and spin–orbit levels of a strained layer in the DFT code, 2 runs (20 atoms): 63 to 77 s each on 16 vCPUs (AMD EPYC).", "r²SCAN relaxation of the superlattice (100 atoms): 87 s on 16 vCPUs (AMD EPYC)."]}